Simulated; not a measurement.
{"material": "amorphous Al₀.₆B₀.₄O₁.₅ on SiGe", "family": "amorphous insulators on silicon, germanium and other cubic channels", "design": {"channel": "SiGe", "host": "Al", "guest": "B", "share": 0.4, "nitrogen": 0}, "what": "one periodic stack of amorphous Al₀.₆B₀.₄O₁.₅ and SiGe(001), with two interfaces", "formula": "Al36B24Ge44O106Si44", "method": "A stack is periodic, with two abrupt interfaces on SiGe(001), and has no native oxide, interlayer, hydrogen or fixed charge. The insulator has just enough extra anions to take the electrons of the faces' cut bonds. The channel is an unstrained, ordered cell of eight atoms, and not a random alloy. The insulator was melted and quenched between the faces by the learned potential PET-MAD, with every mass set to 25 u, under restraints that keep the channel whole, its back bonds free of anions, the anions apart and the film unpolarised. Then r²SCAN relaxed it for up to about eight steps at one k-point, with the channel's inner planes held, and lined up the two sides by the potentials at their atoms. The insulator's edges are medians over 6 cells of the glass alone, which PET-MAD quenched and r²SCAN relaxed. They are from PBE0 with 1/ε∞ of exact exchange, in one snapshot of PET-MAD's zero-point and 300 K vibrations. The channel's edges are HSE06's at r²SCAN's lattice, with the valence edge raised as spin–orbit coupling raises r²SCAN's. The code is our DFT code, but for the channel's lattice and spin–orbit shift and the glass's ε∞, which are VASP's.", "check_against_measurements": {"summary": "This method failed its check, against internal photoemission from one group on 12 channels and photoemission from seven groups on silicon. Between channels, a change in the insulator's conduction edge over the channel's valence edge was 0.68 eV off (root mean square), where 0.5 was allowed and predicting no change gives 0.70. A change of insulator was 0.69 eV off for electrons, against 0.64, and 0.87 for holes, against 0.92. Without silica, both were about twice as far off as predicting no change. Against internal photoemission, the conduction edges of insulators other than silica lay 0.5 eV too low on silicon, on average, and 0.5 eV too high on germanium. Barriers for holes were 0.7 eV too high on average, and Al₂O₃'s and HfO₂'s on silicon 0.9 to 2.3 eV too high. Nine of the alloy channels weren't compared, SiGe among them. The channel's gap, which the barrier for electrons subtracts, is unchecked, as are the density, the permittivity and the bonds.", "properties": {}}, "caveats": ["The potential feels no long-range field, and it sets where the ions near the interface end up, and so the interface's dipole. Melting eight pairs again in r²SCAN moved their mean barriers by up to 0.7 eV, and the standard errors leave that out.", "A stack has a gap if r²SCAN gives it over 0.3 eV at its one k-point. The others are averaged in, and the mean is unsound if they are the majority.", "By our own rule, a cell is partly crystallised if its cations' strongest Bragg peak is over half a perfect crystal's. Glassy ones have 0.15 to 0.4 of it, and some lie between.", "The hybrid's gaps of these glasses can miss those of real films by about 2 eV either way. Silica's is 9.9 eV against a measured 8.9 (Afanas'ev and Stesmans, 2000)."], "this_stack": {"electron_barrier_ev": 3.309, "hole_barrier_ev": 4.134, "r2scan_gap_at_one_k_point_ev": 0.592}, "mean_of_all_stacks": {"electron_barrier_ev": 2.544, "hole_barrier_ev": 4.9, "percent_with_a_gap": 90.0}, "partly_crystallised": false, "strongest_bragg_peak_of_the_cations": 0.193, "mean_atom_of_the_channel_faces": {"bonds_to_insulator_anions": 2.0, "bonds_to_insulator_cations": 0.0, "bonds_along_the_face": 0.0, "share_with_under_four_bonds": 0.062}, "largest_force_left_ev_angstrom": 0.054, "quench_ps": 13.8, "structure_from_learned_potential": {"lattice_angstrom": [[11.106, 0.0, 0.0], [0.0, 11.106, 0.0], [0.0, 0.0, 32.368]], "sites_fractional": [["Si", 0.0243, 0.0305, 0.43], ["Ge", 0.2266, 0.2372, 0.42], ["Si", 0.026, 0.5252, 0.4432], ["Ge", 0.2283, 0.7388, 0.4229], ["Si", 0.5307, 0.0287, 0.4275], ["Ge", 0.7287, 0.2578, 0.4262], ["Si", 0.5252, 0.5275, 0.4204], ["Ge", 0.7303, 0.7378, 0.4275], ["Si", 0.1063, 0.3868, 0.3883], ["Ge", 0.3825, 0.1233, 0.3848], ["Si", 0.1144, 0.8857, 0.3851], ["Ge", 0.3752, 0.6288, 0.383], ["Si", 0.6211, 0.3842, 0.3791], ["Ge", 0.8822, 0.1359, 0.3885], ["Si", 0.6204, 0.8795, 0.3852], ["Ge", 0.8857, 0.6215, 0.3922], ["Si", 0.0011, 0.2554, 0.3434], ["Ge", 0.2494, 0.0004, 0.3429], ["Si", 0.0002, 0.7488, 0.3448], ["Ge", 0.2433, 0.4981, 0.3438], ["Si", 0.5009, 0.2506, 0.3413], ["Ge", 0.7523, 0.0051, 0.3448], ["Si", 0.5031, 0.7538, 0.3423], ["Ge", 0.7579, 0.5076, 0.3429], ["Si", 0.1223, 0.125, 0.3002], ["Ge", 0.3778, 0.375, 0.3002], ["Si", 0.1223, 0.625, 0.3002], ["Ge", 0.3778, 0.875, 0.3002], ["Si", 0.6223, 0.125, 0.3002], ["Ge", 0.8778, 0.375, 0.3002], ["Si", 0.6223, 0.625, 0.3002], ["Ge", 0.8778, 0.875, 0.3002], ["Si", 0.0027, 0.0, 0.2573], ["Ge", 0.2472, 0.25, 0.2573], ["Si", 0.0027, 0.5, 0.2573], ["Ge", 0.2472, 0.75, 0.2573], ["Si", 0.5027, 0.0, 0.2573], ["Ge", 0.7472, 0.25, 0.2573], ["Si", 0.5027, 0.5, 0.2573], ["Ge", 0.7472, 0.75, 0.2573], ["Si", 0.1223, 0.375, 0.2145], ["Ge", 0.3778, 0.125, 0.2145], ["Si", 0.1223, 0.875, 0.2145], ["Ge", 0.3778, 0.625, 0.2145], ["Si", 0.6223, 0.375, 0.2145], ["Ge", 0.8778, 0.125, 0.2145], ["Si", 0.6223, 0.875, 0.2145], ["Ge", 0.8778, 0.625, 0.2145], ["Si", 0.0027, 0.25, 0.1716], ["Ge", 0.2472, 0.0, 0.1716], ["Si", 0.0027, 0.75, 0.1716], ["Ge", 0.2472, 0.5, 0.1716], ["Si", 0.5027, 0.25, 0.1716], ["Ge", 0.7472, 0.0, 0.1716], ["Si", 0.5027, 0.75, 0.1716], ["Ge", 0.7472, 0.5, 0.1716], ["Si", 0.1223, 0.125, 0.1287], ["Ge", 0.3778, 0.375, 0.1287], ["Si", 0.1223, 0.625, 0.1287], ["Ge", 0.3778, 0.875, 0.1287], ["Si", 0.6223, 0.125, 0.1287], ["Ge", 0.8778, 0.375, 0.1287], ["Si", 0.6223, 0.625, 0.1287], ["Ge", 0.8778, 0.875, 0.1287], ["Si", 0.0081, 0.9975, 0.085], ["Ge", 0.248, 0.2486, 0.0851], ["Si", 0.9984, 0.5059, 0.0866], ["Ge", 0.2516, 0.745, 0.0865], ["Si", 0.5077, 0.9978, 0.0848], ["Ge", 0.755, 0.243, 0.0851], ["Si", 0.5096, 0.4957, 0.0863], ["Ge", 0.7476, 0.7492, 0.0823], ["Si", 0.1219, 0.3828, 0.0463], ["Ge", 0.3889, 0.1303, 0.0431], ["Si", 0.1263, 0.8677, 0.0441], ["Ge", 0.3884, 0.623, 0.0446], ["Si", 0.6141, 0.3565, 0.0452], ["Ge", 0.9026, 0.1307, 0.04], ["Si", 0.6205, 0.8717, 0.0375], ["Ge", 0.8824, 0.6268, 0.0391], ["Si", 0.9948, 0.2907, 0.9977], ["Ge", 0.2778, 0.9733, 0.0043], ["Si", 0.041, 0.7255, 0.9981], ["Ge", 0.2486, 0.5039, 0.0015], ["Si", 0.5225, 0.1915, 0.9872], ["Ge", 0.7505, 0.0207, 0.9991], ["Si", 0.4768, 0.759, 0.9965], ["Ge", 0.7614, 0.4648, 0.0046], ["O", 0.2217, 0.8703, 0.6778], ["B", 0.4043, 0.3484, 0.4724], ["O", 0.5873, 0.4869, 0.5379], ["O", 0.0627, 0.3927, 0.5768], ["Al", 0.696, 0.7898, 0.9013], ["Al", 0.2545, 0.3538, 0.756], ["O", 0.8796, 0.3341, 0.8374], ["O", 0.8215, 0.3156, 0.6329], ["Al", 0.952, 0.7449, 0.9079], ["O", 0.62, 0.621, 0.4404], ["O", 0.4717, 0.2753, 0.4979], ["O", 0.1398, 0.6213, 0.9943], ["O", 0.0417, 0.1565, 0.8192], ["O", 0.2351, 0.65, 0.8884], ["B", 0.2982, 0.8214, 0.5063], ["O", 0.4445, 0.0033, 0.6388], ["O", 0.9858, 0.9954, 0.9198], ["B", 0.8281, 0.0577, 0.7857], ["O", 0.8321, 0.8165, 0.8765], ["O", 0.0527, 0.9452, 0.8067], ["O", 0.2366, 0.0274, 0.9538], ["O", 0.305, 0.7261, 0.6146], ["B", 0.74, 0.2604, 0.758], ["Al", 0.1377, 0.0139, 0.9104], ["Al", 0.2202, 0.6796, 0.751], ["O", 0.2196, 0.5088, 0.77], ["B", 0.7149, 0.9517, 0.5611], ["O", 0.7442, 0.4888, 0.8532], ["Al", 0.0687, 0.4996, 0.7075], ["O", 0.3664, 0.7244, 0.7562], ["O", 0.1393, 0.6164, 0.5388], ["Al", 0.1309, 0.1755, 0.7131], ["O", 0.5395, 0.8107, 0.784], ["B", 0.4193, 0.7921, 0.7857], ["B", 0.9215, 0.0452, 0.5608], ["O", 0.3395, 0.2887, 0.9287], ["B", 0.3378, 0.6067, 0.5989], ["O", 0.8542, 0.6656, 0.6469], ["O", 0.7548, 0.6955, 0.7354], ["O", 0.6307, 0.6504, 0.8807], ["O", 0.4366, 0.6015, 0.5738], ["O", 0.9321, 0.8594, 0.7006], ["O", 0.2213, 0.1243, 0.6679], ["Al", 0.999, 0.8858, 0.7546], ["B", 0.2065, 0.2144, 0.6388], ["Al", 0.2971, 0.9905, 0.6524], ["O", 0.3092, 0.7971, 0.4668], ["O", 0.632, 0.1304, 0.434], ["O", 0.7827, 0.1738, 0.7862], ["O", 0.183, 0.6171, 0.6979], ["O", 0.0891, 0.0108, 0.723], ["O", 0.7218, 0.3309, 0.4749], ["O", 0.8765, 0.3675, 0.9852], ["Al", 0.5987, 0.3546, 0.641], ["O", 0.4611, 0.4652, 0.9152], ["O", 0.6607, 0.1535, 0.9951], ["Al", 0.8637, 0.6401, 0.7757], ["O", 0.7746, 0.0213, 0.9368], ["O", 0.4198, 0.0925, 0.7847], ["O", 0.2269, 0.925, 0.876], ["B", 0.0993, 0.7255, 0.5294], ["Al", 0.1753, 0.3017, 0.9197], ["O", 0.7993, 0.0812, 0.6669], ["O", 0.4648, 0.0962, 0.9558], ["O", 0.8038, 0.313, 0.7281], ["O", 0.6299, 0.1256, 0.8935], ["O", 0.9612, 0.9659, 0.4676], ["O", 0.2347, 0.9637, 0.6004], ["Al", 0.5977, 0.3859, 0.4998], ["Al", 0.2021, 0.7706, 0.8544], ["O", 0.298, 0.9836, 0.7356], ["O", 0.6335, 0.8974, 0.5376], ["Al", 0.2919, 0.8384, 0.5777], ["O", 0.0567, 0.7022, 0.6247], ["O", 0.8727, 0.0076, 0.7515], ["O", 0.1947, 0.1581, 0.8952], ["O", 0.5691, 0.4717, 0.6098], ["Al", 0.4907, 0.2313, 0.7913], ["Al", 0.1833, 0.7222, 0.6563], ["O", 0.7769, 0.7944, 0.4743], ["O", 0.8775, 0.1604, 0.8932], ["O", 0.292, 0.331, 0.4604], ["B", 0.5306, 0.1466, 0.8692], ["O", 0.2475, 0.1911, 0.7502], ["B", 0.207, 0.5331, 0.8834], ["Al", 0.9432, 0.4148, 0.6145], ["Al", 0.0234, 0.5132, 0.5427], ["B", 0.4388, 0.3634, 0.9358], ["O", 0.077, 0.2574, 0.9591], ["O", 0.131, 0.6282, 0.4453], ["O", 0.8806, 0.1409, 0.5807], ["O", 0.6214, 0.2896, 0.7644], ["O", 0.0117, 0.7889, 0.9555], ["O", 0.6892, 0.0113, 0.5965], ["O", 0.5173, 0.6878, 0.9561], ["Al", 0.9302, 0.8662, 0.8351], ["O", 0.1442, 0.8195, 0.7439], ["O", 0.5326, 0.2359, 0.8423], ["O", 0.2582, 0.5255, 0.6089], ["Al", 0.8688, 0.7141, 0.698], ["Al", 0.5023, 0.9657, 0.5226], ["B", 0.6988, 0.5986, 0.8469], ["O", 0.9611, 0.6059, 0.7281], ["O", 0.2286, 0.057, 0.8056], ["Al", 0.1696, 0.0731, 0.5651], ["B", 0.1934, 0.921, 0.7219], ["O", 0.1274, 0.1281, 0.4426], ["O", 0.1665, 0.1924, 0.5998], ["O", 0.168, 0.4549, 0.9125], ["Al", 0.5432, 0.0746, 0.6077], ["O", 0.4808, 0.9868, 0.471], ["O", 0.2129, 0.4815, 0.843], ["B", 0.3035, 0.0795, 0.7657], ["O", 0.1254, 0.3536, 0.724], ["Al", 0.897, 0.1839, 0.8407], ["O", 0.0435, 0.785, 0.8659], ["Al", 0.8903, 0.2993, 0.6844], ["B", 0.7984, 0.6161, 0.9397], ["B", 0.5303, 0.5162, 0.5738], ["O", 0.1946, 0.8153, 0.5314], ["O", 0.6164, 0.2104, 0.6203], ["O", 0.5206, 0.3245, 0.9648], ["O", 0.3899, 0.8544, 0.5338], ["O", 0.4889, 0.0926, 0.5559], ["B", 0.6626, 0.0216, 0.9118], ["O", 0.8351, 0.9532, 0.5458], ["B", 0.2019, 0.552, 0.8098], ["Al", 0.9146, 0.0258, 0.6972], ["O", 0.988, 0.1781, 0.6903], ["Al", 0.5387, 0.4149, 0.7389], ["O", 0.4789, 0.447, 0.4618], ["O", 0.7136, 0.5225, 0.9516], ["O", 0.8993, 0.5959, 0.9188], ["Al", 0.7734, 0.1515, 0.6207], ["O", 0.7193, 0.6633, 0.8121], ["O", 0.4231, 0.0773, 0.8748], ["O", 0.8424, 0.0153, 0.8251], ["Al", 0.3792, 0.2019, 0.5384], ["O", 0.3725, 0.8547, 0.9857], ["O", 0.5507, 0.372, 0.689], ["O", 0.2308, 0.328, 0.6478], ["O", 0.1785, 0.6727, 0.8079], ["O", 0.9814, 0.4301, 0.6672], ["Al", 0.3423, 0.1225, 0.9228], ["O", 0.9083, 0.5191, 0.8052], ["O", 0.6089, 0.9162, 0.9058], ["O", 0.7579, 0.731, 0.9472], ["Al", 0.5707, 0.5702, 0.9264], ["Al", 0.8915, 0.865, 0.5005], ["O", 0.9875, 0.7565, 0.5203], ["O", 0.2678, 0.1016, 0.5254], ["B", 0.8476, 0.4468, 0.8316], ["B", 0.103, 0.0567, 0.811], ["O", 0.5608, 0.5529, 0.7571], ["O", 0.3416, 0.3295, 0.5643], ["O", 0.4096, 0.3497, 0.766], ["Al", 0.6236, 0.6884, 0.767], ["O", 0.3522, 0.8373, 0.8205], ["B", 0.8866, 0.0636, 0.9161], ["O", 0.9253, 0.5605, 0.5881], ["O", 0.9198, 0.7838, 0.7881], ["Al", 0.3359, 0.9864, 0.839], ["Al", 0.2233, 0.3758, 0.5952], ["O", 0.0325, 0.0166, 0.5497], ["B", 0.9461, 0.6509, 0.6206], ["O", 0.9878, 0.4844, 0.4892]]}, "structure_after_r2scan": {"lattice_angstrom": [[11.106, 0.0, 0.0], [0.0, 11.106, 0.0], [0.0, 0.0, 32.368]], "sites_fractional": [["Si", 0.0184, 0.0242, 0.4303], ["Ge", 0.2186, 0.2314, 0.4209], ["Si", 0.0181, 0.5214, 0.4417], ["Ge", 0.2204, 0.732, 0.4225], ["Si", 0.5247, 0.023, 0.4282], ["Ge", 0.7206, 0.2495, 0.4276], ["Si", 0.5199, 0.522, 0.4211], ["Ge", 0.7208, 0.7344, 0.4284], ["Si", 0.1028, 0.3815, 0.3887], ["Ge", 0.3782, 0.1226, 0.3863], ["Si", 0.1111, 0.8812, 0.3853], ["Ge", 0.3705, 0.6247, 0.3838], ["Si", 0.6178, 0.3787, 0.3804], ["Ge", 0.8769, 0.1332, 0.3895], ["Si", 0.615, 0.8753, 0.3857], ["Ge", 0.8785, 0.6217, 0.393], ["Si", 0.9969, 0.252, 0.3434], ["Ge", 0.2472, 0.9975, 0.3431], ["Si", 0.9966, 0.7461, 0.3445], ["Ge", 0.2403, 0.4938, 0.3436], ["Si", 0.4975, 0.248, 0.3416], ["Ge", 0.7483, 0.0015, 0.3449], ["Si", 0.4991, 0.7502, 0.3423], ["Ge", 0.7541, 0.5037, 0.3434], ["Si", 0.1223, 0.125, 0.3002], ["Ge", 0.3778, 0.375, 0.3002], ["Si", 0.1223, 0.625, 0.3002], ["Ge", 0.3778, 0.875, 0.3002], ["Si", 0.6223, 0.125, 0.3002], ["Ge", 0.8778, 0.375, 0.3002], ["Si", 0.6223, 0.625, 0.3002], ["Ge", 0.8778, 0.875, 0.3002], ["Si", 0.0027, 0.0, 0.2573], ["Ge", 0.2472, 0.25, 0.2573], ["Si", 0.0027, 0.5, 0.2573], ["Ge", 0.2472, 0.75, 0.2573], ["Si", 0.5027, 0.0, 0.2573], ["Ge", 0.7472, 0.25, 0.2573], ["Si", 0.5027, 0.5, 0.2573], ["Ge", 0.7472, 0.75, 0.2573], ["Si", 0.1223, 0.375, 0.2145], ["Ge", 0.3778, 0.125, 0.2145], ["Si", 0.1223, 0.875, 0.2145], ["Ge", 0.3778, 0.625, 0.2145], ["Si", 0.6223, 0.375, 0.2145], ["Ge", 0.8778, 0.125, 0.2145], ["Si", 0.6223, 0.875, 0.2145], ["Ge", 0.8778, 0.625, 0.2145], ["Si", 0.0027, 0.25, 0.1716], ["Ge", 0.2472, 0.0, 0.1716], ["Si", 0.0027, 0.75, 0.1716], ["Ge", 0.2472, 0.5, 0.1716], ["Si", 0.5027, 0.25, 0.1716], ["Ge", 0.7472, 0.0, 0.1716], ["Si", 0.5027, 0.75, 0.1716], ["Ge", 0.7472, 0.5, 0.1716], ["Si", 0.1223, 0.125, 0.1287], ["Ge", 0.3778, 0.375, 0.1287], ["Si", 0.1223, 0.625, 0.1287], ["Ge", 0.3778, 0.875, 0.1287], ["Si", 0.6223, 0.125, 0.1287], ["Ge", 0.8778, 0.375, 0.1287], ["Si", 0.6223, 0.625, 0.1287], ["Ge", 0.8778, 0.875, 0.1287], ["Si", 0.007, 0.9971, 0.0852], ["Ge", 0.2507, 0.2455, 0.0859], ["Si", 0.9968, 0.5071, 0.0867], ["Ge", 0.249, 0.7461, 0.0867], ["Si", 0.5059, 0.9981, 0.0842], ["Ge", 0.7539, 0.2439, 0.085], ["Si", 0.5126, 0.4926, 0.0875], ["Ge", 0.7481, 0.7481, 0.0825], ["Si", 0.1145, 0.3713, 0.048], ["Ge", 0.3825, 0.125, 0.0416], ["Si", 0.1216, 0.8663, 0.0436], ["Ge", 0.3968, 0.6249, 0.0463], ["Si", 0.6074, 0.3508, 0.045], ["Ge", 0.8985, 0.1263, 0.0393], ["Si", 0.6197, 0.8689, 0.0371], ["Ge", 0.8777, 0.6229, 0.0378], ["Si", 0.989, 0.2848, 0.9979], ["Ge", 0.2718, 0.9682, 0.0038], ["Si", 0.0333, 0.7267, 0.9986], ["Ge", 0.2304, 0.5217, 0.016], ["Si", 0.5158, 0.1897, 0.9882], ["Ge", 0.7444, 0.0186, 0.9988], ["Si", 0.4758, 0.7598, 0.9961], ["Ge", 0.7556, 0.4581, 0.0062], ["O", 0.2043, 0.8588, 0.6775], ["B", 0.3939, 0.341, 0.4729], ["O", 0.5737, 0.4715, 0.5396], ["O", 0.0395, 0.3826, 0.5762], ["Al", 0.6883, 0.7811, 0.9024], ["Al", 0.2512, 0.3446, 0.7528], ["O", 0.918, 0.3565, 0.8485], ["O", 0.7905, 0.3152, 0.6304], ["Al", 0.9485, 0.7355, 0.9084], ["O", 0.6146, 0.6134, 0.4422], ["O", 0.4595, 0.2657, 0.4984], ["O", 0.138, 0.6253, 0.9911], ["O", 0.031, 0.1478, 0.8192], ["O", 0.2305, 0.6475, 0.8881], ["B", 0.2849, 0.8108, 0.5063], ["O", 0.4275, 0.9928, 0.6388], ["O", 0.9777, 0.9973, 0.9187], ["B", 0.8194, 0.0485, 0.7917], ["O", 0.8248, 0.7983, 0.8776], ["O", 0.0358, 0.9366, 0.8066], ["O", 0.2302, 0.0204, 0.953], ["O", 0.2879, 0.7117, 0.6147], ["B", 0.7444, 0.2494, 0.7645], ["Al", 0.1302, 0.0101, 0.9094], ["Al", 0.2032, 0.6676, 0.7508], ["O", 0.2218, 0.4943, 0.7712], ["B", 0.6987, 0.9393, 0.5634], ["O", 0.7545, 0.489, 0.856], ["Al", 0.0472, 0.4859, 0.7054], ["O", 0.3497, 0.7145, 0.7546], ["O", 0.1213, 0.6061, 0.5398], ["Al", 0.1198, 0.1699, 0.7122], ["O", 0.5235, 0.7947, 0.7843], ["B", 0.4028, 0.7796, 0.7848], ["B", 0.9052, 0.0328, 0.5624], ["O", 0.3333, 0.2829, 0.9293], ["B", 0.3201, 0.5915, 0.5987], ["O", 0.8323, 0.6672, 0.6451], ["O", 0.7365, 0.6891, 0.7342], ["O", 0.6248, 0.6409, 0.8811], ["O", 0.42, 0.5864, 0.5745], ["O", 0.9055, 0.8618, 0.7009], ["O", 0.207, 0.1133, 0.667], ["Al", 0.9828, 0.8808, 0.7545], ["B", 0.1837, 0.2006, 0.6373], ["Al", 0.2796, 0.9783, 0.6517], ["O", 0.2999, 0.7885, 0.4672], ["O", 0.6294, 0.1197, 0.438], ["O", 0.7904, 0.1755, 0.7978], ["O", 0.1656, 0.6033, 0.6981], ["O", 0.0745, 0.0021, 0.7235], ["O", 0.7139, 0.3212, 0.4769], ["O", 0.8709, 0.3617, 0.9862], ["Al", 0.6187, 0.3481, 0.6382], ["O", 0.4535, 0.4605, 0.9149], ["O", 0.655, 0.1498, 0.9952], ["Al", 0.8487, 0.6324, 0.7726], ["O", 0.7662, 0.0192, 0.9358], ["O", 0.4057, 0.0777, 0.7852], ["O", 0.2153, 0.9193, 0.8747], ["B", 0.0833, 0.715, 0.5291], ["Al", 0.1705, 0.2986, 0.9193], ["O", 0.7836, 0.1091, 0.672], ["O", 0.4601, 0.0939, 0.9557], ["O", 0.8144, 0.2948, 0.7354], ["O", 0.6195, 0.1171, 0.8913], ["O", 0.9539, 0.959, 0.468], ["O", 0.2176, 0.9492, 0.6], ["Al", 0.587, 0.3748, 0.5002], ["Al", 0.1931, 0.7637, 0.853], ["O", 0.2827, 0.9721, 0.7352], ["O", 0.6152, 0.8837, 0.5416], ["Al", 0.2762, 0.824, 0.5776], ["O", 0.0384, 0.6921, 0.6261], ["O", 0.8597, 0.0152, 0.7539], ["O", 0.188, 0.1546, 0.8951], ["O", 0.5538, 0.4623, 0.6117], ["Al", 0.4825, 0.2151, 0.789], ["Al", 0.1669, 0.7093, 0.6566], ["O", 0.7613, 0.7941, 0.4758], ["O", 0.8612, 0.1538, 0.8892], ["O", 0.2801, 0.3261, 0.4623], ["B", 0.519, 0.1364, 0.8677], ["O", 0.2358, 0.1814, 0.7499], ["B", 0.2067, 0.5291, 0.8843], ["Al", 0.9224, 0.4079, 0.6147], ["Al", 0.0037, 0.5042, 0.5415], ["B", 0.433, 0.3574, 0.9351], ["O", 0.0736, 0.256, 0.9595], ["O", 0.124, 0.6231, 0.4467], ["O", 0.868, 0.1261, 0.5847], ["O", 0.622, 0.2681, 0.7661], ["O", 0.0047, 0.7889, 0.9555], ["O", 0.6743, 0.998, 0.5998], ["O", 0.5104, 0.6801, 0.9569], ["Al", 0.9148, 0.8505, 0.8345], ["O", 0.1261, 0.8085, 0.7434], ["O", 0.5168, 0.2263, 0.8407], ["O", 0.2395, 0.5109, 0.6086], ["Al", 0.8488, 0.7121, 0.6964], ["Al", 0.4884, 0.9524, 0.5226], ["B", 0.6953, 0.5917, 0.8474], ["O", 0.9421, 0.5997, 0.7245], ["O", 0.2138, 0.0454, 0.8045], ["Al", 0.1543, 0.0578, 0.564], ["B", 0.1769, 0.9105, 0.7216], ["O", 0.1224, 0.1203, 0.4441], ["O", 0.1437, 0.1759, 0.5986], ["O", 0.1684, 0.4528, 0.9143], ["Al", 0.5241, 0.0653, 0.6072], ["O", 0.4723, 0.9767, 0.4712], ["O", 0.2172, 0.4736, 0.8446], ["B", 0.2886, 0.0677, 0.7651], ["O", 0.1174, 0.3472, 0.7233], ["Al", 0.9021, 0.2076, 0.8417], ["O", 0.0344, 0.7742, 0.8649], ["Al", 0.8596, 0.2734, 0.6841], ["B", 0.7919, 0.6101, 0.942], ["B", 0.5157, 0.5028, 0.5751], ["O", 0.1803, 0.8033, 0.5309], ["O", 0.5987, 0.2003, 0.6185], ["O", 0.5153, 0.3204, 0.964], ["O", 0.3759, 0.842, 0.5345], ["O", 0.474, 0.081, 0.5554], ["B", 0.6545, 0.0154, 0.9108], ["O", 0.8171, 0.9452, 0.5469], ["B", 0.2013, 0.5394, 0.8104], ["Al", 0.8994, 0.0279, 0.6996], ["O", 0.9797, 0.1705, 0.6888], ["Al", 0.547, 0.3961, 0.7369], ["O", 0.4714, 0.4376, 0.462], ["O", 0.7069, 0.5157, 0.953], ["O", 0.8968, 0.5899, 0.9236], ["Al", 0.7511, 0.1397, 0.6204], ["O", 0.707, 0.6509, 0.8112], ["O", 0.4128, 0.0665, 0.8745], ["O", 0.8163, 0.9813, 0.8254], ["Al", 0.3632, 0.1895, 0.537], ["O", 0.3674, 0.8499, 0.9857], ["O", 0.5946, 0.3602, 0.689], ["O", 0.2024, 0.3156, 0.6463], ["O", 0.1677, 0.6583, 0.8076], ["O", 0.9552, 0.4123, 0.6676], ["Al", 0.3365, 0.1162, 0.9229], ["O", 0.9006, 0.5128, 0.8011], ["O", 0.6023, 0.9082, 0.9068], ["O", 0.748, 0.7239, 0.9488], ["Al", 0.565, 0.5627, 0.927], ["Al", 0.8803, 0.8607, 0.5006], ["O", 0.9717, 0.7484, 0.5208], ["O", 0.254, 0.0856, 0.525], ["B", 0.8603, 0.4537, 0.8346], ["B", 0.0888, 0.0464, 0.8105], ["O", 0.5541, 0.5333, 0.7578], ["O", 0.3185, 0.3137, 0.5634], ["O", 0.4095, 0.3289, 0.7584], ["Al", 0.6081, 0.6738, 0.7667], ["O", 0.3361, 0.8274, 0.8193], ["B", 0.876, 0.0607, 0.9135], ["O", 0.9069, 0.5535, 0.5884], ["O", 0.9072, 0.773, 0.7863], ["Al", 0.3253, 0.979, 0.8374], ["Al", 0.2007, 0.3631, 0.5936], ["O", 0.0149, 0.0036, 0.55], ["B", 0.9262, 0.6454, 0.6201], ["O", 0.9755, 0.4786, 0.4876]]}, "definitions": "The barrier for holes is the channel's valence edge less the insulator's, and that for electrons is the insulator's conduction edge less the channel's. By our own rule, the glass's valence edge passes over one filled level for every 20 anions, which in oxides usually puts it 0.2 to 0.7 eV under the highest, and with nitrogen can put it further. Its conduction edge passes over up to as many empty levels that are spread over fewer than ten atoms.", "run_times": ["r²SCAN and HSE06 on the channel's crystal in our DFT code (8 atoms): 40 s on 16 vCPUs (AMD EPYC).", "melt, quench and vibrations of the glass with PET-MAD, 6 runs (125 atoms): 1,230 to 2,895 s each on 4 vCPUs (AMD EPYC, Intel Xeon).", "r²SCAN relaxation of the glass in our DFT code, 6 runs (125 atoms): 151 to 278 s each on 16 vCPUs (AMD EPYC).", "levels of the glass in our DFT code, once with HSE06 and twice with dielectric-dependent PBE0, 6 runs (125 atoms): 172 to 465 s each on 16 vCPUs (AMD EPYC, Intel Xeon).", "melt and quench of the insulator on the channel with PET-MAD, 10 runs (254 atoms): 1,267 to 2,051 s each on 16 vCPUs (AMD EPYC).", "r²SCAN relaxation of the stack in our DFT code, 10 runs (254 atoms): 159 to 677 s each on 16 vCPUs (AMD EPYC, Intel Xeon)."]}